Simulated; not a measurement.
{"reaction": "V(NiPr2)4 → VH(NiPr2)3 + iPrN=CMe2", "what": "β-Hydride elimination from NiPr2 in tetrakis(diisopropylamido)vanadium, in the gas", "ligands": {"NiPr2": "diisopropylamido"}, "about": "Each species is calculated as one uncharged molecule in vacuum, in its lowest form found, whatever its form in a real solid, liquid or vapour. Molecules are chosen to fill series, and some have never been made.", "series": ["β-Hydride elimination from NiPr2 in M(NiPr2)4, in the gas", "β-Hydride elimination from X in VX4, in the gas"], "method": {"program": "The DFT code, in Gaussian basis sets, with all electrons and scalar relativity (X2C).", "structures": "Shapes, conformers and spins were searched with the learned potential OrbMol-v2. The lowest few of each spin were then relaxed in PBE0-D3(BJ), which also gave the harmonic vibrations. That used x2c-TZVPPall on C and H, and the energies' basis on other atoms.", "energies": "Single points on those structures, each with a search for lower electronic states, in x2c-TZVPPall (quadruple zeta from K on) with added diffuse functions, and with no counterpoise correction. Open shells are unrestricted, and so is a singlet where that lowers it. Each species has the spin that is lowest in ωB97M-V, which is the main method. ωB97M(2) is a double hybrid. Its second-order term can fail badly for a partly filled d shell, above all in the first row.", "thermal_terms": "An ideal gas at 1 bar, of rigid rotors with PBE0-D3(BJ)'s unscaled harmonic vibrations. The entropy of modes under about 100 cm⁻¹ is damped by Grimme's formula. Only one conformer counts, so entropies and free energies of floppy molecules are rough. All the methods share these terms, and the spin–orbit shift.", "charges_and_bond_orders": "Intrinsic charges and spin populations come from the DFT code's own form of intrinsic atomic orbitals, and bond orders are Wiberg–Mayer indices in similar orbitals.", "spin_orbit_coupling": "Only degenerate radicals' first-order lowering is counted, from their PBE0 orbitals, or for a free atom from the DFT code's built-in PBE atom."}, "check_against_measurements": "This kind of step is unchecked, as the check had no such case. On 16 measured enthalpies of reductive elimination (of H2, CH4, SiH4 or a halogen, mostly from groups 13 and 14), ωB97M-V is off by a mean of 11 kJ/mol (3.7%), and passes the marks that were set beforehand.", "check_of_the_search": "Of 139 random reactions that were searched again, with 2.5 times the effort and other random starts, 0 of 263 species and 2 of 32 saddles came out over 4 kJ/mol lower. The largest fall in a barrier was 41 kJ/mol (13%). The reaction enthalpies moved by a mean of 0.1 kJ/mol (0.04%). That leaves out 1 whose repeat hadn't ended.", "products_less_reactants": {"enthalpy_at_298_K_kJ_per_mol": {"ωB97M-V": 96.1, "PBE0-D3(BJ)": 103.0, "r²SCAN-D4": 95.6, "ωB97M(2)": 103.6}, "agreement": "The 4 values agree on its sign. They span 8 kJ/mol, or 8% of ωB97M-V's.", "its_parts_kJ_per_mol": {"ωB97M-V electronic energy": 120.3, "spin–orbit shift": 0.0, "PBE0-D3(BJ) zero-point energy": -28.4, "heating to 298 K": 4.2}, "PBE0-D3(BJ)_entropy_at_298_K_J_per_mol_K": 244, "ωB97M-V_Gibbs_energy_at_1_bar_kJ_per_mol": {"298 K": 23, "500 K": -25, "700 K": -73}, "D3(BJ)_dispersion's_part_of_PBE0's_value_kJ_per_mol": 60.9}, "barrier": {"path": "One step, in the reactant's spin, in which a hydrogen moves from the ligand's β carbon to the centre, through a four-membered ring. No other mechanism was searched, and one may be faster.", "search": "It's the lowest found in 48 tries with the learned potential OrbMol-v2, refined in PBE0-D3(BJ). Only the potential's own saddle, which lies close by, was followed downhill to both sides.", "check_against_measurements": "This reaction counts as unchecked, as the check had too few cases like it. A check on 9 measured activation energies (of β-hydride elimination from alkyls of B, Al and Ga, and of the decay of SiH4, Si2H6 and GeH4) missed its marks, as only 5 gave a saddle in PBE0. With ωB97M-V added for such saddles, 9 of the same cases give one, and ωB97M-V is off by a mean of 10 kJ/mol (6.3%), and most on Si2H6, whose saddle lies under its products. Its changes between like molecules are 83% off, and too few are clear for a verdict.", "from_the_separate_reactants_to_the_saddle_without_tunnelling": {"enthalpy_at_298_K_kJ_per_mol": {"ωB97M-V": 202.5, "PBE0-D3(BJ)": 202.0, "r²SCAN-D4": 190.8, "ωB97M(2)": 198.6}, "agreement": "The 4 values agree on its sign. They span 12 kJ/mol, or 6% of ωB97M-V's.", "its_parts_kJ_per_mol": {"ωB97M-V electronic energy": 218.9, "spin–orbit shift": 0.0, "PBE0-D3(BJ) zero-point energy": -15.3, "heating to 298 K": -1.0}, "PBE0-D3(BJ)_entropy_at_298_K_J_per_mol_K": -8, "ωB97M-V_Gibbs_energy_at_1_bar_kJ_per_mol": {"298 K": 205, "500 K": 206, "700 K": 207}, "D3(BJ)_dispersion's_part_of_PBE0's_value_kJ_per_mol": 0.9}, "saddle_in_PBE0-D3(BJ)": {"imaginary_wavenumber_cm⁻¹": 329, "breaking": [{"bond": "C–H", "length_Å": 1.668, "order": 0.26}, {"bond": "V–N", "length_Å": 2.512, "order": 0.25}], "forming": [{"bond": "V–H", "length_Å": 1.683, "order": 0.54}], "moving_hydrogen's_intrinsic_charge_e": -0.18, "centre's_intrinsic_charge_e": 1.21, "atoms_Å": "V 0.000 0.000 0.000; C -0.750 3.216 2.280; C -0.897 2.461 0.963; C -1.613 3.335 -0.069; N 0.304 1.796 0.472; C 1.564 2.520 0.349; C 2.332 2.755 1.653; C 1.485 3.838 -0.420; H -0.263 2.602 3.037; H -0.178 4.137 2.158; H -1.739 3.494 2.652; H -1.591 1.639 1.180; H -1.668 2.816 -1.027; H -1.111 4.289 -0.223; H -2.631 3.550 0.268; H 2.194 1.850 -0.236; H 2.419 1.842 2.235; H 3.341 3.100 1.414; H 1.868 3.514 2.282; H 0.941 3.731 -1.358; H 2.496 4.183 -0.651; H 1.003 4.622 0.167; C 0.670 0.452 -3.729; C 1.394 0.832 -2.439; C 2.812 1.290 -2.775; N 1.254 -0.174 -1.383; C 2.154 -1.324 -1.327; C 3.563 -1.009 -0.816; C 2.247 -2.154 -2.604; H -0.360 0.180 -3.516; H 0.663 1.306 -4.411; H 1.149 -0.380 -4.245; H 0.862 1.702 -2.048; H 2.752 2.160 -3.432; H 3.379 1.579 -1.891; H 3.376 0.522 -3.307; H 1.706 -1.976 -0.573; H 4.196 -0.571 -1.587; H 4.042 -1.931 -0.480; H 3.531 -0.322 0.030; H 2.788 -1.628 -3.391; H 2.793 -3.077 -2.394; H 1.263 -2.424 -2.985; C -2.400 -3.583 -1.984; C -1.259 -2.777 -1.367; C -0.407 -3.720 -0.533; N -1.761 -1.719 -0.503; C -2.353 -0.663 -1.006; C -3.279 0.080 -0.075; C -2.722 -0.475 -2.459; H -3.002 -3.006 -2.683; H -2.000 -4.447 -2.520; H -3.055 -3.949 -1.190; H -0.643 -2.360 -2.176; H 0.311 -3.169 0.072; H 0.124 -4.432 -1.168; H -1.044 -4.281 0.155; H -1.189 0.531 -1.066; H -3.370 1.134 -0.334; H -2.969 -0.026 0.963; H -4.268 -0.381 -0.167; H -3.717 -0.902 -2.618; H -2.773 0.585 -2.704; H -2.027 -0.964 -3.137; C 2.325 -2.063 2.252; C 1.464 -0.796 2.219; C 1.508 -0.120 3.587; N 0.138 -0.965 1.647; C -0.938 -1.575 2.417; C -0.586 -2.879 3.127; C -1.628 -0.625 3.403; H 2.041 -2.727 3.067; H 3.375 -1.795 2.394; H 2.244 -2.624 1.321; H 1.980 -0.115 1.524; H 0.921 0.797 3.594; H 1.125 -0.782 4.365; H 2.540 0.127 3.850; H -1.680 -1.836 1.662; H -0.115 -3.589 2.448; H -1.503 -3.335 3.508; H 0.075 -2.726 3.982; H -1.837 0.340 2.938; H -2.578 -1.057 3.727; H -1.032 -0.436 4.296"}}, "rates": {"method": "Transition-state theory for this one path, with no tunnelling or recrossing. It's capped where the step or its reverse would outrun the collisions of hard spheres 5 Å across. It's the forward rate alone, in the high-pressure limit, so a small molecule at a reactor's pressure can be far slower, and a surface far faster. The rates aren't checked against measurements, and an error of 10 kJ/mol changes one 8-fold at 300 °C. The methods share their entropies, whose error can be tenfold too, and isn't in the spread.", "200 °C": {"log10_of_the_rate_per_s": {"ωB97M-V": -9.7, "PBE0-D3(BJ)": -9.7, "r²SCAN-D4": -8.4, "ωB97M(2)": -9.3}, "spread_across_methods_in_powers_of_ten": 1.3, "in_ωB97M-V": {"set_by": "the saddle", "ΔH_kJ_per_mol": 202, "log10_of_the_prefactor_of_exp(−ΔH/RT)_per_s": 12.6}}, "300 °C": {"log10_of_the_rate_per_s": {"ωB97M-V": -5.7, "PBE0-D3(BJ)": -5.7, "r²SCAN-D4": -4.7, "ωB97M(2)": -5.4}, "spread_across_methods_in_powers_of_ten": 1.1, "in_ωB97M-V": {"set_by": "the saddle", "ΔH_kJ_per_mol": 202, "log10_of_the_prefactor_of_exp(−ΔH/RT)_per_s": 12.7}}, "400 °C": {"log10_of_the_rate_per_s": {"ωB97M-V": -2.9, "PBE0-D3(BJ)": -2.9, "r²SCAN-D4": -2.0, "ωB97M(2)": -2.6}, "spread_across_methods_in_powers_of_ten": 0.9, "in_ωB97M-V": {"set_by": "the saddle", "ΔH_kJ_per_mol": 202, "log10_of_the_prefactor_of_exp(−ΔH/RT)_per_s": 12.8}}}, "species": [{"species": "V(NiPr2)4", "name": "tetrakis(diisopropylamido)vanadium", "formula": "C24H56N4V", "spin": "doublet", "⟨S²⟩_in_ωB97M-V": 0.766, "starts_relaxed": {"by the learned potential": 56, "by DFT, until clearly higher": 2}, "in_PBE0-D3(BJ)": {"bonds_to_the_centre": [{"ligand": "NiPr2", "count": 2, "distances_Å": {"V–N": 1.896}, "bond_order": 0.91, "relaxed_force_constant_N_per_m": 274, "ligand's_intrinsic_charge_e": -0.34}, {"ligand": "NiPr2", "count": 2, "distances_Å": {"V–N": 1.876}, "bond_order": 0.95, "relaxed_force_constant_N_per_m": 293, "ligand's_intrinsic_charge_e": -0.3}], "angles_degrees": {"N–V–N": [104, 107, 109, 115, 116]}, "centre's_charge_e": {"intrinsic": 1.28, "Bader": 1.94}, "centre's_intrinsic_spin_population": 1.17, "dipole_moment_D": 0.33, "highest_filled_level_eV": -5.48, "orbital_gap_eV": 4.69, "zero_point_energy_kJ_per_mol": 2057.7, "entropy_at_298_K_J_per_mol_K": 927, "strongest_harmonic_infrared_bands_[cm⁻¹,km/mol]": [[969, 167], [3051, 245], [3056, 163], [3121, 175], [3127, 174]], "atoms_Å": "V 0.000 0.000 0.000; C -1.013 2.976 2.416; C -1.203 2.439 0.999; C -1.937 3.497 0.166; N -0.020 1.858 0.377; C 1.219 2.628 0.265; C 2.017 2.822 1.557; C 1.080 3.964 -0.459; H -0.461 2.273 3.039; H -0.482 3.928 2.414; H -1.988 3.149 2.878; H -1.901 1.600 1.087; H -1.972 3.233 -0.891; H -1.467 4.476 0.247; H -2.964 3.598 0.525; H 1.852 2.005 -0.366; H 2.113 1.885 2.103; H 3.023 3.171 1.309; H 1.572 3.559 2.225; H 0.499 3.860 -1.376; H 2.073 4.336 -0.724; H 0.608 4.724 0.166; C 0.689 -0.331 -3.630; C 1.214 0.530 -2.479; C 2.410 1.352 -2.960; N 1.405 -0.198 -1.227; C 2.562 -1.057 -1.012; C 3.811 -0.296 -0.559; C 2.929 -2.005 -2.151; H -0.108 -0.986 -3.283; H 0.289 0.310 -4.420; H 1.472 -0.945 -4.074; H 0.420 1.256 -2.256; H 2.102 1.975 -3.802; H 2.798 2.008 -2.182; H 3.223 0.714 -3.307; H 2.276 -1.696 -0.174; H 4.268 0.263 -1.376; H 4.558 -0.997 -0.179; H 3.574 0.411 0.238; H 3.337 -1.473 -3.011; H 3.698 -2.699 -1.804; H 2.074 -2.591 -2.487; C -3.088 -2.651 -0.809; C -1.783 -2.019 -1.296; C -0.625 -2.934 -0.936; N -1.565 -0.652 -0.830; C -2.534 0.347 -1.290; C -3.789 0.455 -0.417; C -2.926 0.235 -2.759; H -3.967 -2.161 -1.223; H -3.121 -3.699 -1.114; H -3.160 -2.614 0.280; H -1.836 -2.003 -2.395; H 0.320 -2.527 -1.290; H -0.773 -3.910 -1.403; H -0.549 -3.079 0.140; H -2.015 1.301 -1.193; H -4.273 1.421 -0.582; H -3.539 0.374 0.641; H -4.522 -0.319 -0.644; H -3.522 -0.656 -2.962; H -3.532 1.100 -3.037; H -2.049 0.216 -3.406; C 2.202 -2.264 2.337; C 1.479 -0.912 2.275; C 1.510 -0.260 3.655; N 0.178 -0.940 1.620; C -0.996 -1.485 2.303; C -0.790 -2.850 2.955; C -1.673 -0.542 3.299; H 1.869 -2.866 3.182; H 3.277 -2.103 2.453; H 2.039 -2.846 1.430; H 2.095 -0.277 1.628; H 1.010 0.708 3.651; H 1.033 -0.891 4.406; H 2.546 -0.108 3.968; H -1.724 -1.630 1.503; H -0.313 -3.558 2.278; H -1.760 -3.259 3.243; H -0.185 -2.783 3.861; H -1.859 0.432 2.850; H -2.637 -0.963 3.601; H -1.083 -0.391 4.202"}}, {"species": "VH(NiPr2)3", "name": "tris(diisopropylamido)hydridovanadium", "formula": "C18H43N3V", "spin": "doublet", "⟨S²⟩_in_ωB97M-V": 0.768, "starts_relaxed": {"by the learned potential": 68, "by DFT, until clearly higher": 2}, "in_PBE0-D3(BJ)": {"bonds_to_the_centre": [{"ligand": "H", "count": 1, "distances_Å": {"V–H": 1.647}, "bond_order": 0.83, "relaxed_force_constant_N_per_m": 176, "ligand's_intrinsic_charge_e": -0.3}, {"ligand": "NiPr2", "count": 1, "distances_Å": {"V–N": 1.877}, "bond_order": 0.9, "relaxed_force_constant_N_per_m": 288, "ligand's_intrinsic_charge_e": -0.34}, {"ligand": "NiPr2", "count": 1, "distances_Å": {"V–N": 1.841}, "bond_order": 1.06, "relaxed_force_constant_N_per_m": 333, "ligand's_intrinsic_charge_e": -0.23}, {"ligand": "NiPr2", "count": 1, "distances_Å": {"V–N": 1.859}, "bond_order": 0.97, "relaxed_force_constant_N_per_m": 305, "ligand's_intrinsic_charge_e": -0.29}], "angles_degrees": {"H–V–N": [99, 103, 106], "N–V–N": [115, 116]}, "centre's_charge_e": {"intrinsic": 1.17, "Bader": 1.84}, "centre's_intrinsic_spin_population": 1.2, "dipole_moment_D": 1.96, "highest_filled_level_eV": -5.57, "orbital_gap_eV": 4.21, "zero_point_energy_kJ_per_mol": 1554.7, "entropy_at_298_K_J_per_mol_K": 785, "strongest_harmonic_infrared_bands_[cm⁻¹,km/mol]": [[548, 150], [1214, 170], [1755, 208], [3052, 223], [3123, 222]], "atoms_Å": "V 0.000 0.000 0.000; H -0.938 -1.327 -0.267; C -0.010 -1.563 3.106; C 1.244 -1.604 2.251; C 1.377 -2.969 1.581; N 1.275 -0.523 1.274; C 2.522 0.240 1.224; C 3.759 -0.621 0.975; C 2.734 1.109 2.462; H -0.115 -0.597 3.602; H 0.017 -2.345 3.869; H -0.895 -1.728 2.491; H 2.097 -1.480 2.928; H 2.292 -3.033 0.992; H 0.530 -3.131 0.910; H 1.391 -3.771 2.323; H 2.430 0.921 0.367; H 3.640 -1.247 0.091; H 3.963 -1.273 1.827; H 4.637 0.012 0.830; H 3.653 1.692 2.371; H 2.821 0.495 3.362; H 1.902 1.797 2.604; C 0.920 -1.793 -3.082; C 1.557 -0.866 -2.053; C 2.943 -0.414 -2.500; N 0.664 0.243 -1.700; C 0.459 1.239 -2.743; C -1.014 1.512 -2.987; C 1.214 2.525 -2.428; H 0.748 -1.279 -4.031; H 1.571 -2.646 -3.282; H -0.037 -2.160 -2.711; H 1.683 -1.455 -1.135; H 3.406 0.240 -1.761; H 3.592 -1.281 -2.640; H 2.901 0.120 -3.451; H 0.872 0.835 -3.674; H -1.142 2.224 -3.805; H -1.541 0.591 -3.237; H -1.472 1.924 -2.090; H 2.281 2.337 -2.307; H 0.841 2.965 -1.502; H 1.083 3.259 -3.228; C -2.944 0.035 1.906; C -2.649 1.111 0.870; C -3.442 0.840 -0.400; N -1.220 1.273 0.589; C -0.619 2.506 1.089; C -0.708 2.638 2.606; C -1.171 3.756 0.407; H -2.678 -0.947 1.510; H -2.383 0.201 2.825; H -4.009 0.024 2.148; H -3.011 2.059 1.283; H -4.499 0.693 -0.167; H -3.360 1.668 -1.104; H -3.069 -0.063 -0.888; H 0.450 2.452 0.831; H -0.303 1.750 3.091; H -1.743 2.762 2.929; H -0.149 3.511 2.951; H -2.223 3.907 0.656; H -0.625 4.642 0.737; H -1.088 3.684 -0.677"}}, {"species": "iPrN=CMe2", "name": "N-isopropyl-2-propanimine", "formula": "C6H13N", "smiles": "CC(C)=NC(C)C", "spin": "singlet"}], "run_times": ["search over shapes, conformers and spins, with the learned potential OrbMol-v2, 3 runs (20 to 85 atoms): 51 to 2,708 s each on 4 vCPUs (AMD EPYC).", "PBE0-D3(BJ) relaxations and vibrations, in the DFT code (85 atoms): 236 s on one H200.", "single points in four functionals, with PBE0's charges and bond orders, in the DFT code (85 atoms): 122 s on one H200.", "PBE0-D3(BJ) relaxations and vibrations, in the DFT code (65 atoms): 18,769 s on 32 vCPUs (Intel Xeon).", "single points in four functionals, with PBE0's charges and bond orders, in the DFT code (65 atoms): 704 s on 32 vCPUs (AMD EPYC).", "PBE0-D3(BJ) relaxations and vibrations, in the DFT code (20 atoms): 37 s on 8 vCPUs (AMD EPYC).", "single points in four functionals, with PBE0's charges and bond orders, in the DFT code (20 atoms): 65 s on 8 vCPUs (AMD EPYC).", "search for the saddle point, with the learned potential OrbMol-v2 (85 atoms): 7,060 s on 4 vCPUs (AMD EPYC).", "PBE0-D3(BJ) saddle search and vibrations, in the DFT code (85 atoms): 1,899 s on 60 vCPUs (AMD EPYC).", "single points in four functionals, with PBE0's charges and bond orders, in the DFT code (85 atoms): 4,624 s on 60 vCPUs (Intel Xeon)."]}